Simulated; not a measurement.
{"material": "amorphous Ge₀.₈Mg₀.₂O₁.₈ on GaN", "family": "amorphous insulators on GaN and silicon carbide", "design": {"channel": "GaN", "host": "Ge", "guest": "Mg", "share": 0.2, "nitrogen": 0}, "what": "one periodic stack of amorphous Ge₀.₈Mg₀.₂O₁.₈ and GaN(0001), with two interfaces", "formula": "Ga120Mg9Ge36H18N120O90", "method": "Quenched from the melt with the learned potential PET-MAD, and partly relaxed in r²SCAN with the channel's inner planes held. The barriers use this stack's line-up, HSE06 edges for the channel, and dielectric-dependent PBE0 edges for the vibrating glass. The channel is two mirrored halves, whose backs are capped with hydrogen and face each other across a gap.", "check_against_measurements": {"summary": "Barriers for holes were compared with 18 photoemission values from three groups, mostly of simple oxides on GaN. A change of insulator within one group's values was 0.63 eV off, against 1.03 eV for predicting no change, but among the metal oxides alone it was hardly better than predicting no change. Barriers for electrons failed the same check (1.6 eV off, no better than no change), and oxynitrides, the interface's own dipole and the other properties are unchecked.", "properties": {"barrier for holes": {"bar": "missed, with an error in a change of 0.63 eV, where 0.5 was allowed and predicting no change gives 1.03", "least_change_taken_as_resolved": "0.65 eV"}}, "failed": {"barrier for electrons": "an error in a change of 1.63 eV, against a bar of 0.50 and 1.60 for predicting no change"}}, "known_limit": "Against 12 measured cases on GaN and SiC, ten of this method's conduction edges were within about 0.8 eV, as often high as low. MgO's was about 3 eV too low, and that of an oxide of Al and Ti 1.5 eV too high. So a change in the barrier for electrons between insulators was no better than predicting none.", "caveats": ["By our own rule, a cell is partly crystallised if its cations' strongest Bragg peak is over half a perfect crystal's. Glassy ones have 0.15 to 0.4 of it, and some lie between.", "The hybrid's gaps of these glasses can miss those of real films by about 2 eV either way. Silica's is 9.9 eV against a measured 8.9 (Afanas'ev and Stesmans, 2000), and MgO's barriers on GaN are 2.3 eV for holes and 0.1 for electrons, against a measured 1.2 and 2.8 (Supardan and colleagues, 2019)."], "quench_ps": 13.8, "partly_crystallised": false, "strongest_bragg_peak_of_the_cations": 0.229, "barriers_ev": {"electrons": 1.836, "holes": 1.096}, "r2scan_gap_at_one_k_point_ev": 1.419, "largest_force_left_ev_angstrom": 0.088, "structure_from_learned_potential": {"lattice_angstrom": [[9.567, 5.524, 0.0], [-9.567, 5.524, 0.0], [0.0, 0.0, 47.905]], "sites_fractional": [["Ga", 0.9943, 0.5001, 0.5868], ["Ga", 0.1698, 0.841, 0.5887], ["Ga", 0.9994, 0.0011, 0.5842], ["Ga", 0.1685, 0.3415, 0.586], ["Ga", 0.3354, 0.6696, 0.5859], ["Ga", 0.3334, 0.1687, 0.5837], ["Ga", 0.4978, 0.4998, 0.5873], ["Ga", 0.6663, 0.8369, 0.5842], ["Ga", 0.4999, 0.0024, 0.5848], ["Ga", 0.669, 0.3385, 0.5833], ["Ga", 0.8328, 0.6684, 0.5858], ["Ga", 0.8354, 0.1676, 0.5867], ["N", 0.165, 0.6698, 0.5751], ["N", 0.3321, 0.001, 0.572], ["N", 0.1661, 0.1723, 0.5728], ["N", 0.3352, 0.5033, 0.5723], ["N", 0.4987, 0.8354, 0.5709], ["N", 0.4991, 0.3362, 0.5716], ["N", 0.6645, 0.6664, 0.5734], ["N", 0.8343, 0.0032, 0.5715], ["N", 0.6698, 0.1692, 0.5729], ["N", 0.8355, 0.5055, 0.571], ["N", 0.002, 0.8347, 0.5728], ["N", 0.0002, 0.3366, 0.5729], ["Ga", 0.1663, 0.6674, 0.5328], ["Ga", 0.3327, 0.9992, 0.5314], ["Ga", 0.1665, 0.1679, 0.5316], ["Ga", 0.3341, 0.5006, 0.5317], ["Ga", 0.4996, 0.8333, 0.531], ["Ga", 0.4999, 0.3343, 0.5312], ["Ga", 0.6661, 0.666, 0.532], ["Ga", 0.8333, 0.0007, 0.5312], ["Ga", 0.6674, 0.1666, 0.5317], ["Ga", 0.8343, 0.5012, 0.531], ["Ga", 0.0007, 0.833, 0.5319], ["Ga", 1.0, 0.3338, 0.532], ["N", 0.0, 0.5, 0.5181], ["N", 0.1667, 0.8333, 0.5181], ["N", 0.0, 0.0, 0.5181], ["N", 0.1667, 0.3333, 0.5181], ["N", 0.3333, 0.6667, 0.5181], ["N", 0.3333, 0.1667, 0.5181], ["N", 0.5, 0.5, 0.5181], ["N", 0.6667, 0.8333, 0.5181], ["N", 0.5, 0.0, 0.5181], ["N", 0.6667, 0.3333, 0.5181], ["N", 0.8333, 0.6667, 0.5181], ["N", 0.8333, 0.1667, 0.5181], ["Ga", 0.0, 0.5, 0.4773], ["Ga", 0.1667, 0.8333, 0.4773], ["Ga", 0.0, 0.0, 0.4773], ["Ga", 0.1667, 0.3333, 0.4773], ["Ga", 0.3333, 0.6667, 0.4773], ["Ga", 0.3333, 0.1667, 0.4773], ["Ga", 0.5, 0.5, 0.4773], ["Ga", 0.6667, 0.8333, 0.4773], ["Ga", 0.5, 0.0, 0.4773], ["Ga", 0.6667, 0.3333, 0.4773], ["Ga", 0.8333, 0.6667, 0.4773], ["Ga", 0.8333, 0.1667, 0.4773], ["N", 0.1667, 0.6667, 0.4639], ["N", 0.3333, 1.0, 0.4639], ["N", 0.1667, 0.1667, 0.4639], ["N", 0.3333, 0.5, 0.4639], ["N", 0.5, 0.8333, 0.4639], ["N", 0.5, 0.3333, 0.4639], ["N", 0.6667, 0.6667, 0.4639], ["N", 0.8333, 1.0, 0.4639], ["N", 0.6667, 0.1667, 0.4639], ["N", 0.8333, 0.5, 0.4639], ["N", 0.0, 0.8333, 0.4639], ["N", 1.0, 0.3333, 0.4639], ["Ga", 0.1667, 0.6667, 0.423], ["Ga", 0.3333, 1.0, 0.423], ["Ga", 0.1667, 0.1667, 0.423], ["Ga", 0.3333, 0.5, 0.423], ["Ga", 0.5, 0.8333, 0.423], ["Ga", 0.5, 0.3333, 0.423], ["Ga", 0.6667, 0.6667, 0.423], ["Ga", 0.8333, 1.0, 0.423], ["Ga", 0.6667, 0.1667, 0.423], ["Ga", 0.8333, 0.5, 0.423], ["Ga", 0.0, 0.8333, 0.423], ["Ga", 1.0, 0.3333, 0.423], ["N", 0.0, 0.5, 0.4097], ["N", 0.1667, 0.8333, 0.4097], ["N", 0.0, 0.0, 0.4097], ["N", 0.1667, 0.3333, 0.4097], ["N", 0.3333, 0.6667, 0.4097], ["N", 0.3333, 0.1667, 0.4097], ["N", 0.5, 0.5, 0.4097], ["N", 0.6667, 0.8333, 0.4097], ["N", 0.5, 0.0, 0.4097], ["N", 0.6667, 0.3333, 0.4097], ["N", 0.8333, 0.6667, 0.4097], ["N", 0.8333, 0.1667, 0.4097], ["Ga", 0.0, 0.5, 0.3688], ["Ga", 0.1667, 0.8333, 0.3688], ["Ga", 0.0, 0.0, 0.3688], ["Ga", 0.1667, 0.3333, 0.3688], ["Ga", 0.3333, 0.6667, 0.3688], ["Ga", 0.3333, 0.1667, 0.3688], ["Ga", 0.5, 0.5, 0.3688], ["Ga", 0.6667, 0.8333, 0.3688], ["Ga", 0.5, 0.0, 0.3688], ["Ga", 0.6667, 0.3333, 0.3688], ["Ga", 0.8333, 0.6667, 0.3688], ["Ga", 0.8333, 0.1667, 0.3688], ["N", 0.1667, 0.6667, 0.3555], ["N", 0.3333, 1.0, 0.3555], ["N", 0.1667, 0.1667, 0.3555], ["N", 0.3333, 0.5, 0.3555], ["N", 0.5, 0.8333, 0.3555], ["N", 0.5, 0.3333, 0.3555], ["N", 0.6667, 0.6667, 0.3555], ["N", 0.8333, 1.0, 0.3555], ["N", 0.6667, 0.1667, 0.3555], ["N", 0.8333, 0.5, 0.3555], ["N", 0.0, 0.8333, 0.3555], ["N", 1.0, 0.3333, 0.3555], ["H", 0.3333, 1.0, 0.3342], ["H", 0.1667, 0.1667, 0.3342], ["H", 0.3333, 0.5, 0.3342], ["H", 0.5, 0.8333, 0.3342], ["H", 0.6667, 0.6667, 0.3342], ["H", 0.6667, 0.1667, 0.3342], ["H", 0.8333, 0.5, 0.3342], ["H", 0.0, 0.8333, 0.3342], ["H", 1.0, 0.3333, 0.3342], ["Ga", 0.0021, 0.5013, 0.0011], ["Ga", 0.1681, 0.8323, 0.0009], ["Ga", 0.9997, 0.0001, 1.0], ["Ga", 0.1682, 0.3331, 0.0064], ["Ga", 0.3363, 0.6692, 0.9992], ["Ga", 0.3342, 0.1645, 0.0007], ["Ga", 0.5049, 0.4959, 0.9982], ["Ga", 0.6705, 0.8324, 0.9993], ["Ga", 0.4985, 0.9966, 0.0015], ["Ga", 0.6647, 0.3285, 0.0008], ["Ga", 0.8356, 0.6653, 0.9999], ["Ga", 0.8321, 0.1677, 0.9999], ["N", 0.1693, 0.6667, 0.0141], ["N", 0.3304, 0.9977, 0.0143], ["N", 0.1663, 0.1652, 0.0136], ["N", 0.3379, 0.5008, 0.0118], ["N", 0.5044, 0.8312, 0.0136], ["N", 0.5007, 0.3308, 0.0142], ["N", 0.6684, 0.6633, 0.0128], ["N", 0.8344, 0.0027, 0.0132], ["N", 0.6653, 0.1641, 0.014], ["N", 0.831, 0.4972, 0.0132], ["N", 0.001, 0.8322, 0.0133], ["N", 0.0021, 0.3345, 0.0139], ["Ga", 0.1675, 0.6671, 0.0544], ["Ga", 0.3329, 0.9995, 0.0546], ["Ga", 0.1665, 0.1648, 0.0549], ["Ga", 0.3362, 0.5023, 0.0542], ["Ga", 0.5012, 0.8331, 0.054], ["Ga", 0.5004, 0.3334, 0.0543], ["Ga", 0.667, 0.6663, 0.0537], ["Ga", 0.833, 0.0002, 0.0539], ["Ga", 0.6663, 0.1663, 0.0544], ["Ga", 0.8324, 0.4999, 0.0542], ["Ga", 0.0002, 0.8329, 0.0542], ["Ga", 0.9988, 0.3333, 0.055], ["N", 0.0, 0.5, 0.0676], ["N", 0.1667, 0.8333, 0.0676], ["N", 0.0, 0.0, 0.0676], ["N", 0.1667, 0.3333, 0.0676], ["N", 0.3333, 0.6667, 0.0676], ["N", 0.3333, 0.1667, 0.0676], ["N", 0.5, 0.5, 0.0676], ["N", 0.6667, 0.8333, 0.0676], ["N", 0.5, 0.0, 0.0676], ["N", 0.6667, 0.3333, 0.0676], ["N", 0.8333, 0.6667, 0.0676], ["N", 0.8333, 0.1667, 0.0676], ["Ga", 0.0, 0.5, 0.1084], ["Ga", 0.1667, 0.8333, 0.1084], ["Ga", 0.0, 0.0, 0.1084], ["Ga", 0.1667, 0.3333, 0.1084], ["Ga", 0.3333, 0.6667, 0.1084], ["Ga", 0.3333, 0.1667, 0.1084], ["Ga", 0.5, 0.5, 0.1084], ["Ga", 0.6667, 0.8333, 0.1084], ["Ga", 0.5, 0.0, 0.1084], ["Ga", 0.6667, 0.3333, 0.1084], ["Ga", 0.8333, 0.6667, 0.1084], ["Ga", 0.8333, 0.1667, 0.1084], ["N", 0.1667, 0.6667, 0.1218], ["N", 0.3333, 1.0, 0.1218], ["N", 0.1667, 0.1667, 0.1218], ["N", 0.3333, 0.5, 0.1218], ["N", 0.5, 0.8333, 0.1218], ["N", 0.5, 0.3333, 0.1218], ["N", 0.6667, 0.6667, 0.1218], ["N", 0.8333, 1.0, 0.1218], ["N", 0.6667, 0.1667, 0.1218], ["N", 0.8333, 0.5, 0.1218], ["N", 0.0, 0.8333, 0.1218], ["N", 1.0, 0.3333, 0.1218], ["Ga", 0.1667, 0.6667, 0.1626], ["Ga", 0.3333, 1.0, 0.1626], ["Ga", 0.1667, 0.1667, 0.1626], ["Ga", 0.3333, 0.5, 0.1626], ["Ga", 0.5, 0.8333, 0.1626], ["Ga", 0.5, 0.3333, 0.1626], ["Ga", 0.6667, 0.6667, 0.1626], ["Ga", 0.8333, 1.0, 0.1626], ["Ga", 0.6667, 0.1667, 0.1626], ["Ga", 0.8333, 0.5, 0.1626], ["Ga", 0.0, 0.8333, 0.1626], ["Ga", 1.0, 0.3333, 0.1626], ["N", 0.0, 0.5, 0.176], ["N", 0.1667, 0.8333, 0.176], ["N", 0.0, 0.0, 0.176], ["N", 0.1667, 0.3333, 0.176], ["N", 0.3333, 0.6667, 0.176], ["N", 0.3333, 0.1667, 0.176], ["N", 0.5, 0.5, 0.176], ["N", 0.6667, 0.8333, 0.176], ["N", 0.5, 0.0, 0.176], ["N", 0.6667, 0.3333, 0.176], ["N", 0.8333, 0.6667, 0.176], ["N", 0.8333, 0.1667, 0.176], ["Ga", 0.0, 0.5, 0.2169], ["Ga", 0.1667, 0.8333, 0.2169], ["Ga", 0.0, 0.0, 0.2169], ["Ga", 0.1667, 0.3333, 0.2169], ["Ga", 0.3333, 0.6667, 0.2169], ["Ga", 0.3333, 0.1667, 0.2169], ["Ga", 0.5, 0.5, 0.2169], ["Ga", 0.6667, 0.8333, 0.2169], ["Ga", 0.5, 0.0, 0.2169], ["Ga", 0.6667, 0.3333, 0.2169], ["Ga", 0.8333, 0.6667, 0.2169], ["Ga", 0.8333, 0.1667, 0.2169], ["N", 0.1667, 0.6667, 0.2302], ["N", 0.3333, 1.0, 0.2302], ["N", 0.1667, 0.1667, 0.2302], ["N", 0.3333, 0.5, 0.2302], ["N", 0.5, 0.8333, 0.2302], ["N", 0.5, 0.3333, 0.2302], ["N", 0.6667, 0.6667, 0.2302], ["N", 0.8333, 1.0, 0.2302], ["N", 0.6667, 0.1667, 0.2302], ["N", 0.8333, 0.5, 0.2302], ["N", 0.0, 0.8333, 0.2302], ["N", 1.0, 0.3333, 0.2302], ["H", 0.3333, 1.0, 0.2515], ["H", 0.1667, 0.1667, 0.2515], ["H", 0.3333, 0.5, 0.2515], ["H", 0.5, 0.8333, 0.2515], ["H", 0.6667, 0.6667, 0.2515], ["H", 0.6667, 0.1667, 0.2515], ["H", 0.8333, 0.5, 0.2515], ["H", 0.0, 0.8333, 0.2515], ["H", 1.0, 0.3333, 0.2515], ["O", 0.9793, 0.0799, 0.7128], ["O", 0.8425, 0.5298, 0.7167], ["O", 0.0777, 0.6902, 0.7257], ["O", 0.9595, 0.1241, 0.8931], ["Ge", 0.0228, 0.9745, 0.8366], ["Ge", 0.9801, 0.4775, 0.895], ["Ge", 0.6576, 0.076, 0.8846], ["O", 0.4055, 0.0555, 0.8209], ["Mg", 0.572, 0.6354, 0.7371], ["Mg", 0.5071, 0.313, 0.6451], ["Ge", 0.7128, 0.1467, 0.7669], ["O", 0.9496, 0.4674, 0.6249], ["Ge", 0.1611, 0.1895, 0.6922], ["Ge", 0.5875, 0.8831, 0.7879], ["Ge", 0.8198, 0.5038, 0.6405], ["O", 0.1924, 0.5314, 0.7483], ["O", 0.7974, 0.6995, 0.7525], ["Ge", 0.4937, 0.2378, 0.8264], ["O", 0.505, 0.0572, 0.8712], ["O", 0.4269, 0.1143, 0.6667], ["Ge", 0.8243, 0.3378, 0.8415], ["O", 0.9828, 0.4074, 0.6877], ["O", 0.6661, 0.8661, 0.6217], ["Ge", 0.9342, 0.7231, 0.729], ["Ge", 0.2648, 0.0352, 0.6465], ["Mg", 0.9812, 0.8125, 0.6511], ["O", 0.642, 0.303, 0.9608], ["O", 0.2566, 0.0192, 0.8883], ["O", 0.246, 0.2847, 0.8946], ["O", 0.4153, 0.8567, 0.7842], ["Mg", 0.3448, 0.6866, 0.8335], ["O", 0.3573, 0.8502, 0.9122], ["O", 0.3145, 0.097, 0.766], ["Ge", 0.3247, 0.433, 0.6467], ["O", 0.1721, 0.812, 0.9602], ["O", 0.4259, 0.7404, 0.7202], ["Mg", 0.2901, 0.3257, 0.8232], ["O", 0.1639, 0.3196, 0.719], ["O", 0.9966, 0.9913, 0.9621], ["O", 0.7186, 0.0545, 0.7973], ["Mg", 0.0104, 0.3594, 0.6482], ["Ge", 0.7547, 0.2569, 0.9399], ["O", 0.1675, 0.3336, 0.7876], ["O", 0.5562, 0.1496, 0.7726], ["Ge", 0.2235, 0.0103, 0.7354], ["Ge", 0.9232, 0.0685, 0.6434], ["O", 0.0907, 0.8578, 0.8388], ["Ge", 0.1003, 0.2699, 0.8759], ["O", 0.1966, 0.6863, 0.6796], ["O", 0.8479, 0.2189, 0.9636], ["O", 0.42, 0.2776, 0.8554], ["O", 0.3354, 0.5321, 0.6758], ["O", 0.4027, 0.5344, 0.826], ["Ge", 0.6704, 0.449, 0.7035], ["O", 0.5609, 0.8007, 0.8225], ["O", 0.9486, 0.6251, 0.6661], ["O", 0.4839, 0.2813, 0.912], ["O", 0.3426, 0.1706, 0.6221], ["O", 0.4143, 0.4467, 0.7536], ["Ge", 0.509, 0.8452, 0.6342], ["Ge", 0.771, 0.5839, 0.7815], ["Ge", 0.243, 0.4096, 0.7514], ["O", 0.7961, 0.2033, 0.8647], ["Mg", 0.9668, 0.2735, 0.717], ["O", 0.9893, 0.5163, 0.9638], ["O", 0.8147, 0.9321, 0.6654], ["O", 0.3365, 0.6868, 0.9614], ["O", 0.8533, 0.257, 0.7485], ["O", 0.8303, 0.3958, 0.9168], ["O", 0.2687, 0.157, 0.7152], ["O", 0.0516, 0.8975, 0.7432], ["O", 0.4957, 0.8329, 0.6711], ["O", 0.4723, 0.4682, 0.6265], ["Ge", 0.0541, 0.816, 0.8027], ["O", 0.9029, 0.7892, 0.6969], ["O", 0.3694, 0.6816, 0.6238], ["Ge", 0.3848, 0.0043, 0.7857], ["O", 0.928, 0.4898, 0.8612], ["O", 0.1709, 0.8741, 0.6282], ["O", 0.3487, 0.9687, 0.7205], ["O", 0.9139, 0.3359, 0.8114], ["O", 0.8394, 0.6608, 0.6244], ["Ge", 0.5785, 0.9075, 0.7159], ["O", 0.9441, 0.6415, 0.7927], ["Ge", 0.0226, 0.5788, 0.6945], ["O", 0.4332, 0.3093, 0.8022], ["Ge", 0.8397, 0.9499, 0.886], ["O", 0.1786, 0.3867, 0.6248], ["O", 0.4725, 0.9872, 0.9642], ["O", 0.5243, 0.4735, 0.9609], ["Mg", 0.2128, 0.6837, 0.7698], ["O", 0.672, 0.3684, 0.6205], ["O", 0.6974, 0.8175, 0.9621], ["Ge", 0.8578, 0.9185, 0.6999], ["O", 0.6142, 0.0669, 0.701], ["O", 0.6851, 0.4098, 0.6683], ["O", 0.872, 0.1748, 0.6256], ["O", 0.2013, 0.8486, 0.7837], ["O", 0.0825, 0.4002, 0.8969], ["O", 0.285, 0.7786, 0.8584], ["Ge", 0.3495, 0.838, 0.9474], ["O", 0.9916, 0.937, 0.8002], ["Ge", 0.4795, 0.1111, 0.7012], ["Ge", 0.4855, 0.3116, 0.9473], ["O", 0.8627, 0.8939, 0.854], ["O", 0.88, 0.6987, 0.9587], ["O", 0.6786, 0.4249, 0.7675], ["O", 0.1273, 0.148, 0.8463], ["Mg", 0.4808, 0.304, 0.762], ["O", 0.3112, 0.2934, 0.6676], ["O", 0.3378, 0.1789, 0.9631], ["O", 0.186, 0.592, 0.807], ["O", 0.572, 0.7216, 0.7747], ["O", 0.4852, 0.982, 0.6229], ["Ge", 0.3476, 0.6866, 0.6862], ["O", 0.6933, 0.8396, 0.7157], ["O", 0.7014, 0.6238, 0.8114], ["O", 0.0389, 0.2064, 0.6666], ["O", 0.6283, 0.9693, 0.7508], ["O", 0.1451, 0.3781, 0.8442], ["O", 0.852, 0.8404, 0.9114], ["Ge", 0.0159, 0.6614, 0.9455], ["O", 0.6554, 0.11, 0.9202], ["O", 0.1317, 0.0125, 0.67], ["O", 0.593, 0.546, 0.7053], ["O", 0.6707, 0.9249, 0.8861], ["O", 0.0484, 0.6486, 0.9106], ["O", 0.5576, 0.2753, 0.7178], ["Ge", 0.0966, 0.413, 0.8101], ["Ge", 0.8528, 0.8495, 0.9472], ["Ge", 0.5565, 0.6445, 0.8095], ["O", 0.9909, 0.9868, 0.6227], ["Ge", 0.3353, 0.9157, 0.8798], ["Ge", 0.344, 0.2037, 0.8874], ["O", 0.6739, 0.3313, 0.8302]]}, "structure_after_r2scan": {"lattice_angstrom": [[9.567, 5.524, 0.0], [-9.567, 5.524, 0.0], [0.0, 0.0, 47.905]], "sites_fractional": [["Ga", 0.993, 0.4976, 0.5869], ["Ga", 0.1686, 0.8388, 0.5885], ["Ga", 0.9977, 0.9987, 0.5843], ["Ga", 0.1678, 0.3396, 0.5861], ["Ga", 0.3345, 0.6674, 0.5857], ["Ga", 0.3324, 0.1663, 0.5839], ["Ga", 0.4964, 0.4974, 0.5874], ["Ga", 0.6652, 0.8351, 0.5842], ["Ga", 0.4988, 0.0, 0.5849], ["Ga", 0.6676, 0.3364, 0.5834], ["Ga", 0.8319, 0.6662, 0.5858], ["Ga", 0.8348, 0.1657, 0.5867], ["N", 0.1639, 0.6676, 0.575], ["N", 0.3314, 0.9992, 0.5719], ["N", 0.1651, 0.17, 0.5729], ["N", 0.3344, 0.5013, 0.5722], ["N", 0.4979, 0.8336, 0.5707], ["N", 0.4978, 0.3341, 0.5716], ["N", 0.6634, 0.6646, 0.5734], ["N", 0.8332, 0.0014, 0.5714], ["N", 0.669, 0.1673, 0.5729], ["N", 0.8344, 0.5032, 0.571], ["N", 0.0009, 0.8329, 0.5727], ["N", 0.9996, 0.3349, 0.5729], ["Ga", 0.1661, 0.6672, 0.5329], ["Ga", 0.3327, 0.999, 0.5315], ["Ga", 0.1664, 0.1677, 0.5318], ["Ga", 0.334, 0.5003, 0.5318], ["Ga", 0.4995, 0.8332, 0.531], ["Ga", 0.4997, 0.3341, 0.5314], ["Ga", 0.6659, 0.6657, 0.5321], ["Ga", 0.8332, 0.0006, 0.5312], ["Ga", 0.6673, 0.1663, 0.5319], ["Ga", 0.8343, 0.501, 0.5311], ["Ga", 0.0006, 0.8328, 0.532], ["Ga", 1.0, 0.3337, 0.532], ["N", 0.0, 0.5, 0.5181], ["N", 0.1667, 0.8333, 0.5181], ["N", 0.0, 0.0, 0.5181], ["N", 0.1667, 0.3333, 0.5181], ["N", 0.3333, 0.6667, 0.5181], ["N", 0.3333, 0.1667, 0.5181], ["N", 0.5, 0.5, 0.5181], ["N", 0.6667, 0.8333, 0.5181], ["N", 0.5, 0.0, 0.5181], ["N", 0.6667, 0.3333, 0.5181], ["N", 0.8333, 0.6667, 0.5181], ["N", 0.8333, 0.1667, 0.5181], ["Ga", 0.0, 0.5, 0.4773], ["Ga", 0.1667, 0.8333, 0.4773], ["Ga", 0.0, 0.0, 0.4773], ["Ga", 0.1667, 0.3333, 0.4773], ["Ga", 0.3333, 0.6667, 0.4773], ["Ga", 0.3333, 0.1667, 0.4773], ["Ga", 0.5, 0.5, 0.4773], ["Ga", 0.6667, 0.8333, 0.4773], ["Ga", 0.5, 0.0, 0.4773], ["Ga", 0.6667, 0.3333, 0.4773], ["Ga", 0.8333, 0.6667, 0.4773], ["Ga", 0.8333, 0.1667, 0.4773], ["N", 0.1667, 0.6667, 0.4639], ["N", 0.3333, 1.0, 0.4639], ["N", 0.1667, 0.1667, 0.4639], ["N", 0.3333, 0.5, 0.4639], ["N", 0.5, 0.8333, 0.4639], ["N", 0.5, 0.3333, 0.4639], ["N", 0.6667, 0.6667, 0.4639], ["N", 0.8333, 1.0, 0.4639], ["N", 0.6667, 0.1667, 0.4639], ["N", 0.8333, 0.5, 0.4639], ["N", 0.0, 0.8333, 0.4639], ["N", 1.0, 0.3333, 0.4639], ["Ga", 0.1667, 0.6667, 0.423], ["Ga", 0.3333, 1.0, 0.423], ["Ga", 0.1667, 0.1667, 0.423], ["Ga", 0.3333, 0.5, 0.423], ["Ga", 0.5, 0.8333, 0.423], ["Ga", 0.5, 0.3333, 0.423], ["Ga", 0.6667, 0.6667, 0.423], ["Ga", 0.8333, 1.0, 0.423], ["Ga", 0.6667, 0.1667, 0.423], ["Ga", 0.8333, 0.5, 0.423], ["Ga", 0.0, 0.8333, 0.423], ["Ga", 1.0, 0.3333, 0.423], ["N", 0.0, 0.5, 0.4097], ["N", 0.1667, 0.8333, 0.4097], ["N", 0.0, 0.0, 0.4097], ["N", 0.1667, 0.3333, 0.4097], ["N", 0.3333, 0.6667, 0.4097], ["N", 0.3333, 0.1667, 0.4097], ["N", 0.5, 0.5, 0.4097], ["N", 0.6667, 0.8333, 0.4097], ["N", 0.5, 0.0, 0.4097], ["N", 0.6667, 0.3333, 0.4097], ["N", 0.8333, 0.6667, 0.4097], ["N", 0.8333, 0.1667, 0.4097], ["Ga", 0.0, 0.5, 0.3688], ["Ga", 0.1667, 0.8333, 0.3688], ["Ga", 0.0, 0.0, 0.3688], ["Ga", 0.1667, 0.3333, 0.3688], ["Ga", 0.3333, 0.6667, 0.3688], ["Ga", 0.3333, 0.1667, 0.3688], ["Ga", 0.5, 0.5, 0.3688], ["Ga", 0.6667, 0.8333, 0.3688], ["Ga", 0.5, 0.0, 0.3688], ["Ga", 0.6667, 0.3333, 0.3688], ["Ga", 0.8333, 0.6667, 0.3688], ["Ga", 0.8333, 0.1667, 0.3688], ["N", 0.1667, 0.6667, 0.3555], ["N", 0.3333, 1.0, 0.3555], ["N", 0.1667, 0.1667, 0.3555], ["N", 0.3333, 0.5, 0.3555], ["N", 0.5, 0.8333, 0.3555], ["N", 0.5, 0.3333, 0.3555], ["N", 0.6667, 0.6667, 0.3555], ["N", 0.8333, 1.0, 0.3555], ["N", 0.6667, 0.1667, 0.3555], ["N", 0.8333, 0.5, 0.3555], ["N", 0.0, 0.8333, 0.3555], ["N", 1.0, 0.3333, 0.3555], ["H", 0.3333, 1.0, 0.3342], ["H", 0.1667, 0.1667, 0.3342], ["H", 0.3333, 0.5, 0.3342], ["H", 0.5, 0.8333, 0.3342], ["H", 0.6667, 0.6667, 0.3342], ["H", 0.6667, 0.1667, 0.3342], ["H", 0.8333, 0.5, 0.3342], ["H", 0.0, 0.8333, 0.3342], ["H", 1.0, 0.3333, 0.3342], ["Ga", 0.0023, 0.502, 0.0008], ["Ga", 0.1682, 0.8329, 0.0004], ["Ga", 0.9998, 0.0004, 0.9995], ["Ga", 0.1684, 0.3336, 0.0058], ["Ga", 0.3364, 0.6699, 0.9987], ["Ga", 0.3345, 0.1651, 0.0003], ["Ga", 0.5053, 0.4967, 0.9979], ["Ga", 0.6706, 0.8329, 0.999], ["Ga", 0.4988, 0.9975, 0.0011], ["Ga", 0.6649, 0.329, 0.0004], ["Ga", 0.8358, 0.6658, 0.9993], ["Ga", 0.8323, 0.1685, 0.9994], ["N", 0.1696, 0.6675, 0.0139], ["N", 0.3306, 0.9982, 0.0141], ["N", 0.1664, 0.1656, 0.0134], ["N", 0.3382, 0.5016, 0.0116], ["N", 0.5047, 0.832, 0.0134], ["N", 0.5011, 0.3314, 0.014], ["N", 0.669, 0.664, 0.0126], ["N", 0.8347, 0.0035, 0.013], ["N", 0.6656, 0.1648, 0.0138], ["N", 0.8312, 0.498, 0.013], ["N", 0.0011, 0.8325, 0.0131], ["N", 0.0022, 0.3352, 0.0137], ["Ga", 0.1675, 0.6673, 0.0542], ["Ga", 0.3328, 0.9995, 0.0544], ["Ga", 0.1665, 0.1649, 0.0547], ["Ga", 0.3361, 0.5024, 0.054], ["Ga", 0.5013, 0.8333, 0.0539], ["Ga", 0.5005, 0.3334, 0.0542], ["Ga", 0.6672, 0.6663, 0.0535], ["Ga", 0.8329, 0.0003, 0.0537], ["Ga", 0.6662, 0.1664, 0.0543], ["Ga", 0.8323, 0.5, 0.054], ["Ga", 0.0002, 0.8329, 0.054], ["Ga", 0.9988, 0.3334, 0.0548], ["N", 0.0, 0.5, 0.0676], ["N", 0.1667, 0.8333, 0.0676], ["N", 0.0, 0.0, 0.0676], ["N", 0.1667, 0.3333, 0.0676], ["N", 0.3333, 0.6667, 0.0676], ["N", 0.3333, 0.1667, 0.0676], ["N", 0.5, 0.5, 0.0676], ["N", 0.6667, 0.8333, 0.0676], ["N", 0.5, 0.0, 0.0676], ["N", 0.6667, 0.3333, 0.0676], ["N", 0.8333, 0.6667, 0.0676], ["N", 0.8333, 0.1667, 0.0676], ["Ga", 0.0, 0.5, 0.1084], ["Ga", 0.1667, 0.8333, 0.1084], ["Ga", 0.0, 0.0, 0.1084], ["Ga", 0.1667, 0.3333, 0.1084], ["Ga", 0.3333, 0.6667, 0.1084], ["Ga", 0.3333, 0.1667, 0.1084], ["Ga", 0.5, 0.5, 0.1084], ["Ga", 0.6667, 0.8333, 0.1084], ["Ga", 0.5, 0.0, 0.1084], ["Ga", 0.6667, 0.3333, 0.1084], ["Ga", 0.8333, 0.6667, 0.1084], ["Ga", 0.8333, 0.1667, 0.1084], ["N", 0.1667, 0.6667, 0.1218], ["N", 0.3333, 1.0, 0.1218], ["N", 0.1667, 0.1667, 0.1218], ["N", 0.3333, 0.5, 0.1218], ["N", 0.5, 0.8333, 0.1218], ["N", 0.5, 0.3333, 0.1218], ["N", 0.6667, 0.6667, 0.1218], ["N", 0.8333, 1.0, 0.1218], ["N", 0.6667, 0.1667, 0.1218], ["N", 0.8333, 0.5, 0.1218], ["N", 0.0, 0.8333, 0.1218], ["N", 1.0, 0.3333, 0.1218], ["Ga", 0.1667, 0.6667, 0.1626], ["Ga", 0.3333, 1.0, 0.1626], ["Ga", 0.1667, 0.1667, 0.1626], ["Ga", 0.3333, 0.5, 0.1626], ["Ga", 0.5, 0.8333, 0.1626], ["Ga", 0.5, 0.3333, 0.1626], ["Ga", 0.6667, 0.6667, 0.1626], ["Ga", 0.8333, 1.0, 0.1626], ["Ga", 0.6667, 0.1667, 0.1626], ["Ga", 0.8333, 0.5, 0.1626], ["Ga", 0.0, 0.8333, 0.1626], ["Ga", 1.0, 0.3333, 0.1626], ["N", 0.0, 0.5, 0.176], ["N", 0.1667, 0.8333, 0.176], ["N", 0.0, 0.0, 0.176], ["N", 0.1667, 0.3333, 0.176], ["N", 0.3333, 0.6667, 0.176], ["N", 0.3333, 0.1667, 0.176], ["N", 0.5, 0.5, 0.176], ["N", 0.6667, 0.8333, 0.176], ["N", 0.5, 0.0, 0.176], ["N", 0.6667, 0.3333, 0.176], ["N", 0.8333, 0.6667, 0.176], ["N", 0.8333, 0.1667, 0.176], ["Ga", 0.0, 0.5, 0.2169], ["Ga", 0.1667, 0.8333, 0.2169], ["Ga", 0.0, 0.0, 0.2169], ["Ga", 0.1667, 0.3333, 0.2169], ["Ga", 0.3333, 0.6667, 0.2169], ["Ga", 0.3333, 0.1667, 0.2169], ["Ga", 0.5, 0.5, 0.2169], ["Ga", 0.6667, 0.8333, 0.2169], ["Ga", 0.5, 0.0, 0.2169], ["Ga", 0.6667, 0.3333, 0.2169], ["Ga", 0.8333, 0.6667, 0.2169], ["Ga", 0.8333, 0.1667, 0.2169], ["N", 0.1667, 0.6667, 0.2302], ["N", 0.3333, 1.0, 0.2302], ["N", 0.1667, 0.1667, 0.2302], ["N", 0.3333, 0.5, 0.2302], ["N", 0.5, 0.8333, 0.2302], ["N", 0.5, 0.3333, 0.2302], ["N", 0.6667, 0.6667, 0.2302], ["N", 0.8333, 1.0, 0.2302], ["N", 0.6667, 0.1667, 0.2302], ["N", 0.8333, 0.5, 0.2302], ["N", 0.0, 0.8333, 0.2302], ["N", 1.0, 0.3333, 0.2302], ["H", 0.3333, 1.0, 0.2515], ["H", 0.1667, 0.1667, 0.2515], ["H", 0.3333, 0.5, 0.2515], ["H", 0.5, 0.8333, 0.2515], ["H", 0.6667, 0.6667, 0.2515], ["H", 0.6667, 0.1667, 0.2515], ["H", 0.8333, 0.5, 0.2515], ["H", 0.0, 0.8333, 0.2515], ["H", 1.0, 0.3333, 0.2515], ["O", 0.9755, 0.0777, 0.7127], ["O", 0.8377, 0.5263, 0.7165], ["O", 0.074, 0.6886, 0.7252], ["O", 0.9582, 0.1233, 0.8927], ["Ge", 0.024, 0.9752, 0.8361], ["Ge", 0.9792, 0.4781, 0.8946], ["Ge", 0.6577, 0.0768, 0.8842], ["O", 0.4026, 0.0561, 0.821], ["Mg", 0.5753, 0.6332, 0.7377], ["Mg", 0.5039, 0.3061, 0.6455], ["Ge", 0.7088, 0.1457, 0.7671], ["O", 0.9463, 0.4628, 0.6249], ["Ge", 0.1579, 0.1855, 0.6925], ["Ge", 0.5868, 0.8833, 0.7886], ["Ge", 0.8164, 0.4993, 0.6408], ["O", 0.187, 0.5259, 0.7477], ["O", 0.788, 0.692, 0.7521], ["Ge", 0.4925, 0.238, 0.8265], ["O", 0.5049, 0.0578, 0.8707], ["O", 0.421, 0.1059, 0.6673], ["Ge", 0.8236, 0.3376, 0.8411], ["O", 0.9801, 0.4037, 0.688], ["O", 0.6641, 0.8644, 0.6216], ["Ge", 0.9276, 0.7174, 0.7289], ["Ge", 0.2608, 0.0296, 0.6468], ["Mg", 0.977, 0.8081, 0.6515], ["O", 0.6418, 0.3042, 0.9605], ["O", 0.2558, 0.02, 0.8878], ["O", 0.2445, 0.2852, 0.8945], ["O", 0.414, 0.8558, 0.7854], ["Mg", 0.3443, 0.6893, 0.8328], ["O", 0.3577, 0.8518, 0.9119], ["O", 0.3082, 0.0963, 0.7667], ["Ge", 0.3227, 0.4281, 0.647], ["O", 0.1719, 0.8129, 0.9599], ["O", 0.4192, 0.7372, 0.7205], ["Mg", 0.2891, 0.3263, 0.823], ["O", 0.1639, 0.3156, 0.7192], ["O", 0.996, 0.9919, 0.9617], ["O", 0.7157, 0.0565, 0.7979], ["Mg", 0.0098, 0.3571, 0.6485], ["Ge", 0.7547, 0.2583, 0.9394], ["O", 0.166, 0.3325, 0.7875], ["O", 0.5499, 0.1455, 0.7719], ["Ge", 0.2156, 0.0037, 0.7367], ["Ge", 0.9205, 0.065, 0.6436], ["O", 0.092, 0.8585, 0.8371], ["Ge", 0.0989, 0.2698, 0.8756], ["O", 0.1931, 0.6811, 0.6791], ["O", 0.8468, 0.2186, 0.9631], ["O", 0.4205, 0.2791, 0.8555], ["O", 0.3297, 0.5267, 0.6758], ["O", 0.3998, 0.5343, 0.8255], ["Ge", 0.6652, 0.4441, 0.7037], ["O", 0.5626, 0.8013, 0.8231], ["O", 0.9458, 0.6212, 0.666], ["O", 0.4834, 0.2828, 0.9117], ["O", 0.3412, 0.1647, 0.6222], ["O", 0.414, 0.4452, 0.7535], ["Ge", 0.5068, 0.8415, 0.6345], ["Ge", 0.7672, 0.5795, 0.7815], ["Ge", 0.2427, 0.4079, 0.7514], ["O", 0.7966, 0.2033, 0.8643], ["Mg", 0.9671, 0.2738, 0.718], ["O", 0.9898, 0.5175, 0.9635], ["O", 0.8095, 0.9312, 0.6659], ["O", 0.3372, 0.6883, 0.961], ["O", 0.848, 0.2555, 0.7484], ["O", 0.8297, 0.3987, 0.9166], ["O", 0.2623, 0.145, 0.7146], ["O", 0.0425, 0.891, 0.7438], ["O", 0.4923, 0.8265, 0.6711], ["O", 0.4689, 0.4621, 0.6264], ["Ge", 0.0521, 0.8177, 0.8011], ["O", 0.8978, 0.7861, 0.697], ["O", 0.3691, 0.6782, 0.6234], ["Ge", 0.3819, 0.0029, 0.7858], ["O", 0.9253, 0.4901, 0.861], ["O", 0.1673, 0.8701, 0.6277], ["O", 0.3414, 0.962, 0.7221], ["O", 0.9138, 0.3376, 0.8111], ["O", 0.8378, 0.6564, 0.6242], ["Ge", 0.5728, 0.9034, 0.7169], ["O", 0.9437, 0.6436, 0.7909], ["Ge", 0.0201, 0.5756, 0.6945], ["O", 0.4334, 0.3106, 0.8023], ["Ge", 0.8392, 0.9497, 0.8853], ["O", 0.1776, 0.383, 0.6247], ["O", 0.4727, 0.9888, 0.9638], ["O", 0.523, 0.4739, 0.9606], ["Mg", 0.2132, 0.6827, 0.7687], ["O", 0.669, 0.3651, 0.6205], ["O", 0.6968, 0.818, 0.9618], ["Ge", 0.8528, 0.9157, 0.7003], ["O", 0.6044, 0.0597, 0.7014], ["O", 0.6816, 0.4045, 0.6685], ["O", 0.8721, 0.1725, 0.6253], ["O", 0.1999, 0.848, 0.7824], ["O", 0.0802, 0.3998, 0.8968], ["O", 0.2826, 0.7774, 0.8585], ["Ge", 0.3502, 0.8396, 0.9469], ["O", 0.9909, 0.9402, 0.7996], ["Ge", 0.4696, 0.1042, 0.7023], ["Ge", 0.485, 0.3122, 0.9469], ["O", 0.8636, 0.8924, 0.8535], ["O", 0.8798, 0.6992, 0.9583], ["O", 0.6771, 0.4197, 0.7678], ["O", 0.128, 0.148, 0.8462], ["Mg", 0.4784, 0.3012, 0.762], ["O", 0.3084, 0.2879, 0.6677], ["O", 0.3376, 0.1787, 0.9628], ["O", 0.1856, 0.5926, 0.8064], ["O", 0.5695, 0.7205, 0.7752], ["O", 0.4824, 0.9774, 0.6228], ["Ge", 0.344, 0.682, 0.6864], ["O", 0.6876, 0.8355, 0.7158], ["O", 0.7002, 0.6222, 0.8113], ["O", 0.039, 0.2037, 0.6662], ["O", 0.6262, 0.9667, 0.7515], ["O", 0.1421, 0.377, 0.844], ["O", 0.8516, 0.8406, 0.9109], ["Ge", 0.0159, 0.662, 0.9451], ["O", 0.655, 0.112, 0.9197], ["O", 0.1253, 0.0063, 0.6693], ["O", 0.5885, 0.542, 0.7051], ["O", 0.6707, 0.9257, 0.8855], ["O", 0.0491, 0.6499, 0.9103], ["O", 0.5512, 0.2709, 0.718], ["Ge", 0.0966, 0.4139, 0.8098], ["Ge", 0.8522, 0.8504, 0.9466], ["Ge", 0.5562, 0.6447, 0.81], ["O", 0.9839, 0.9808, 0.6225], ["Ge", 0.3346, 0.917, 0.8792], ["Ge", 0.3422, 0.2045, 0.8872], ["O", 0.6731, 0.3307, 0.8298]]}, "definitions": "The barrier for holes is the channel's valence edge less the insulator's, and that for electrons is the insulator's conduction edge less the channel's. By our own rule, the glass's valence edge passes over one filled level for every 20 anions, which in oxides usually puts it 0.2 to 0.7 eV under the highest, and with nitrogen can put it further. Its conduction edge passes over up to as many empty levels that are spread over fewer than ten atoms.", "run_times": ["r²SCAN and HSE06 on the channel's crystal (4 atoms): 11 s on 16 vCPUs (Intel Xeon).", "melt, quench and vibrations of the glass with PET-MAD, 6 runs (112 atoms): 919 to 2,977 s each on 4 vCPUs (AMD EPYC, Intel Xeon).", "r²SCAN relaxation of the glass in the DFT code, 6 runs (112 atoms): 230 to 579 s each on 16 vCPUs (AMD EPYC, Intel Xeon).", "levels of the glass in the DFT code, once with HSE06 and twice with dielectric-dependent PBE0, 6 runs (112 atoms): 541 to 1,096 s each on 16 vCPUs (Intel Xeon).", "melt and quench of the insulator on the channel with PET-MAD, 10 runs (303 atoms): 1,066 to 5,552 s each on 16 vCPUs (AMD EPYC, Intel Xeon).", "r²SCAN relaxation of the stack in the DFT code, 10 runs (393 atoms): 546 to 1,120 s each on 16 vCPUs (Intel Xeon)."]}